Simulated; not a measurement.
{"formula": "Y2ZrCu4Si4", "space_group": "Immm", "property": "plasma frequency and Fermi velocity", "method": {"name": "r²SCAN", "program": "The DFT code and BoltzTraP2 26.3.1", "known_error": "In our tests on 28 metals, its plasma frequencies missed the measured ones by 13% in the median and were mostly too high, most of all in the magnets Fe and FeSn, at 1.7 and 2.6 times the measured."}, "notes": ["BoltzTraP2 interpolated the bands from 3775 irreducible k-points. The sums over the Fermi surface are at 300 K, without spin–orbit coupling. The plasma frequency is Drude's, unscreened. All electrons are taken to have one mean free path λ, which isn't calculated. Correlations that make electrons heavier are left out."], "values": {"plasma_frequency_eV": 3.13, "rms_fermi_velocity_1e5_m_per_s": 4.27, "resistivity_times_mean_free_path_1e-16_ohm_m2": 24.8, "lowest_plasma_frequency_eV": 2.8, "highest_plasma_frequency_eV": 3.41, "resistivity_times_mean_free_path_along_best_axis_1e-16_ohm_m2": 23.3, "resistivity_times_mean_free_path_along_worst_axis_1e-16_ohm_m2": 25.9}, "structure": {"cell": {"a": 4.099, "b": 6.405, "c": 13.443}, "sites": [["Y", "4i", 0, 0, 0.3702], ["Zr", "2b", 0, 0.5, 0.5], ["Cu", "8l", 0, 0.1893, 0.168], ["Si", "4g", 0, 0.3056, 0], ["Si", "4j", 0.5, 0, 0.2122]], "relaxed_in": "r²SCAN", "starting_structure": "a calculated one from the Open Quantum Materials Database"}, "ground_state": {"method": "r²SCAN", "program": "dft", "energy_above_hull_meV_per_atom": 38, "magnetic_order": "none"}, "notes_on_the_results": {"notes": ["The plasma frequency is 3.41 eV along a, 3.15 along b and 2.80 along c, with a root mean square of 3.13. On their own k-mesh, these sums have 0.33 states per eV and atom at the Fermi level.", "The resistivity times λ is 23.3 × 10⁻¹⁶ Ω m² along a, 25.4 along c and 25.9 along b, with a harmonic mean of 24.8."]}, "run_times": {"this_property": ["r²SCAN single point with band energies, 12 runs (11 atoms, 240 k-points): from 7 s (bands at 77 k-points) to 33 s (bands at 1,258 k-points) on 16 vCPUs (AMD EPYC), summing to 4.0 min.", "BoltzTraP2, band interpolation and Boltzmann transport, 4 runs (11 atoms, 4 bands): from 4 s (77 irreducible k-points) to 12 s (1,483 irreducible k-points) on 4 vCPUs (AMD EPYC), summing to 25 s.", "BoltzTraP2, band interpolation and Boltzmann transport (11 atoms, 4 bands, 3,775 irreducible k-points): 57 s on 32 vCPUs (AMD EPYC).", "Together these used 97 vCPU-minutes."]}}